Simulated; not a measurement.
{"formula": "K2Po(OH)6", "space_group": "R-3", "property": "effective masses", "method": {"name": "r²SCAN without spin–orbit coupling or phonons, as the bare bands' conductivity masses, averaged over each edge's carriers at 300 K", "program": "The DFT code and BoltzTraP2 26.3.1", "known_error": "Without spin–orbit coupling, masses in compounds of Tl, Pb, Bi, Po or At can be far off, and in our tests on two lead chalcogenides were about four times the measured ones or more."}, "notes": ["A carrier's mass is the harmonic mean over directions.", "The distance to the next band is the least at one k-point, among the states within 0.1 eV of the edge.", "Spin–orbit coupling on its heavy atoms can change the masses markedly.", "Coordinates of k are in the reciprocal axes of the conventional cell.", "The remaining notes are on the crystal's structure and ground state.", "Nearly all the compounds of Po from which the hull is built are copies of like elements' compounds, so a missing competing phase is likelier than usual.", "Without spin–orbit coupling, the gap in r²SCAN of a compound of Pb, Bi or Po can be far wider than the real one, as it is in PbTe and Bi₂Te₃.", "With spin–orbit coupling a gap in r²SCAN is usually too narrow, so it needn't be nearer the real one than the gap without."], "caution": "Some of these results are doubtful; see the notes after them.", "structure": {"cell": {"a": 6.764, "c": 12.911}, "sites": [["K", "6c", 0, 0, 0.2892], ["Po", "3a", 0, 0, 0], ["O", "18f", 0.0232, 0.4398, 0.7635], ["H", "18f", 0.0095, 0.4616, 0.1925]], "relaxed_in": "r²SCAN", "starting_structure": "a guess, made by putting other elements into another crystal's structure, with its cell estimated from like compounds, by learned potentials and a fit to DFT's volumes"}, "values": {"electron_mass_mₑ": 0.76, "electron_masses_by_direction_mₑ": {"in the ab plane": 0.84, "along c": 0.63}, "electron_density_of_states_mass_mₑ": 1.7, "effective_density_of_conduction_states_at_300_K_per_cm3": 5.7e+19, "conduction_bottom_at": "zone-boundary point k = (0.5, 0, 0.5)", "distance_to_the_next_conduction_band_eV": 0.79, "hole_mass_mₑ": 2.0, "hole_masses_by_direction_mₑ": {"in the ab plane": 4.4, "along c": 0.93}, "hole_density_of_states_mass_mₑ": 2.5, "effective_density_of_valence_states_at_300_K_per_cm3": 1e+20, "valence_top_at": "zone-boundary point k = (0, 0, 1.5)", "distance_to_the_next_valence_band_eV": 1.79}, "ground_state": {"method": "r²SCAN", "program": "dft", "energy_above_hull_meV_per_atom": 5, "magnetic_order": "none"}, "notes_on_the_results": {"notes": ["With spin–orbit coupling the conduction bottom is at Γ, so the electrons' masses may differ from these."]}, "run_times": {"this_property": ["r²SCAN single point with band energies (15 atoms, 4×4×4 k-mesh, bands at 60 k-points): 10 s on 4 vCPUs (Intel Xeon).", "r²SCAN single point with band energies, 4 runs (15 atoms, 4×4×4 k-mesh): from 6 s to 14 s (both of those: bands at 320 k-points) on 16 vCPUs, summing to 43 s.", "BoltzTraP2, band interpolation and Boltzmann transport (15 atoms, 2 bands, 574 irreducible k-points): 5 s on 4 vCPUs (AMD EPYC).", "Together these used 12 vCPU-minutes."]}}